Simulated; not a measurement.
{"formula": "MoPt", "space_group": "Pmma", "property": "orbital make-up of the electronic states", "method": {"name": "r²SCAN, with Löwdin's projections of the states", "program": "our DFT code", "known_error": "In our tests on 61 crystals, our DFT code and VASP agreed within 0.05 eV on a centre and 1 point on a share nine times in ten, but another choice of orbitals often changes a share by 10 to 60% of itself, and typically moves a centre by 0.1 eV, or by 0.3 for an early metal's d and 0.7 for a metal's p."}, "notes": ["Our DFT code projects the states on free atoms' orbitals, made orthogonal by Löwdin's method, and our own script averages over energy, so counts and shares are approximate.", "A shell's centre is the mean energy of the middle 80% of its filled states, over all its element's atoms, and its marks are the means around their 10% and 90% points. Its count includes its share of the bonds, so a formally empty shell has one too.", "Energies are from the Fermi level, and states are counted down to −12 eV, or −17 for Mo 4d. A shell may have gaps between its marks, so its centre is a mean and needn't be a level. Weight in a distant band can pull a mark far out, and the centre too.", "Densities of states are of both spins, and are converged to about 5%, except beside narrow peaks and in dips. Those at the Fermi level are averaged over about 0.1 eV, so beside a steep edge they take in its tail.", "The rest of the states lies in shells that aren't named, such as most elements' outer s, or in no orbital, as between the atoms. Most metals' empty p shells aren't projected on, so their neighbours' counts and shares take in part of that weight.", "These states are calculated without spin–orbit coupling, which would split Pt 5d."], "values": {"filled_shells": {"Mo 4d": {"electrons_per_atom": 5.2, "centre_eV": -2.89, "lower_mark_eV": -6.2, "upper_mark_eV": -0.7}, "Pt 5d": {"electrons_per_atom": 8.8, "centre_eV": -4.5, "lower_mark_eV": -6.5, "upper_mark_eV": -2.0}}, "states_at_the_fermi_level_per_eV_per_atom": 0.69, "mean_states_per_eV_per_atom_in_ranges_from_the_fermi_level": {"−1.5 to 0 eV": 0.77, "−0.3 to 0 eV": 0.53, "0 to 0.3 eV": 0.71, "0 to 1.5 eV": 0.8}, "shares_at_the_fermi_level_percent": {"Mo 4d": 61, "Pt 5d": 33, "the rest": 7}, "states_at_the_fermi_level_per_eV_per_atom_of_its_element": {"Mo 4d": 0.84, "Pt 5d": 0.45}}, "structure": {"cell": {"a": 4.476, "b": 2.729, "c": 4.952}, "sites": [["Mo", "2e", 0.25, 0, 0.1623], ["Pt", "2f", 0.25, 0.5, 0.6632]], "relaxed_in": "r²SCAN", "starting_structure": "a calculated one from the Materials Project"}, "ground_state": {"method": "r²SCAN", "program": "our DFT code", "energy_above_hull_meV_per_atom": 0, "magnetic_order": "none"}, "notes_on_the_results": {"notes": ["Within 1.5 eV of the Fermi level the density of states, per eV and atom and averaged over about 0.1 eV, is highest (1.24) at −1.20 eV. Within 1.5 eV of the Fermi level it is lowest (0.49) at −0.30 eV."]}, "run_times": {"this_property": ["Our DFT code, r²SCAN single point with density of states (4 atoms, 728 k-points, 4,680-point k-mesh for the density of states): 35 s on 4 vCPUs (Intel Xeon)."]}}